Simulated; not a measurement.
{"formula": "CuAlSnS4", "space_group": "Imma", "property": "spin–orbit splittings at the band edges", "method": {"name": "r²SCAN with spin–orbit coupling", "program": "dft", "known_error": "In our tests on 11 semiconductors with no atom heavier than tellurium, r²SCAN's split-off energies were typically 5% under the measured ones (in Carrier and Wei, arXiv:cond-mat/0403409), while its gaps are usually too narrow, and its spin splittings have had only one test against measurement (Sakano et al., arXiv:1205.3005)."}, "notes": ["The bands, and so the gap, were made self-consistent with spin–orbit coupling, with no atom moved.", "The crystal has an inversion, which with time reversal keeps every level twofold, so no band's spins are split.", "Coordinates of k are in the reciprocal axes of the conventional cell.", "The remaining notes are on the crystal's structure and ground state.", "r²SCAN puts Cu's and Ag's filled d levels too high, so such a compound's gap is typically 0.6 to 1.1 eV too narrow, and can close."], "values": {"r²SCAN_gap_without_the_coupling_eV": 0.86, "r²SCAN_gap_with_the_coupling_eV": 0.85, "valence_top_at": "near k = (0.21, 0.17, 0.37)", "conduction_bottom_at": "Γ", "valence_spin_splitting_meV": 0, "valence_spin_splitting_coefficient_α_eV_Å": 0, "conduction_spin_splitting_meV": 0, "conduction_spin_splitting_coefficient_α_eV_Å": 0}, "structure": {"cell": {"a": 7.151, "b": 7.288, "c": 10.189}, "sites": [["Cu", "4e", 0, 0.25, 0.6333], ["Al", "4c", 0.25, 0.25, 0.25], ["Sn", "4a", 0, 0, 0], ["S", "8h", 0, 0.0212, 0.2492], ["S", "8i", 0.2493, 0.25, 0.4903]], "relaxed_in": "r²SCAN", "starting_structure": "a calculated one from the Materials Project"}, "ground_state": {"method": "r²SCAN", "program": "dft", "energy_above_hull_meV_per_atom": 0, "magnetic_order": "none"}, "notes_on_the_results": {"notes": ["Without the coupling, neither edge is a threefold level that lies clear of the other bands, so no split-off energy is given."]}, "run_times": {"this_property": ["r²SCAN+SOC single point with band energies (14 atoms, 4×4×4 k-mesh, with a search for the band edges over many further k-points): 17 s on 16 vCPUs (AMD EPYC)."]}}